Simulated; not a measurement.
{"series": "Films of LiIr3 (space group Imm2) with diffuse faces", "what_changes": "the face and the current's direction", "about": "These values are gathered from the members' own records, and the series may have further members that aren't given here. A pair of members is compared in the methods that have both. The methods disagree on it if two put it in opposite orders, each by more than any stated margin, and it's otherwise too close to tell if one is within that margin. Signs are counted likewise. A percentage is null where the mean size is within the margin. Agreement between methods doesn't show that they're right.", "quantities": [{"quantity": "the resistivity at 10 nm and 295 K, in µΩ cm", "methods_and_checks": ["Plane-wave PAW DFT, on perfect crystals, each at its functional's own 0 K lattice. Each film or square line is a flawless single crystal at 295 K, with the bulk's bands, and with walls that are assumed to scatter every electron diffusely. Grain boundaries, liners, surface states and confinement are left out, so the narrowest widths only show that model's limit. It's solved in the relaxation-time approximation, in which each state takes the transport time of the nearest patch of the Fermi surface in the bulk's full Boltzmann solution for scattering by phonons. A mean is over 192 evenly spread orientations, as for long grains in series. This model passed its lab check on elemental metals' films. With diffuse faces the main method differed from 16 measured rises in resistivity of thin single-crystal films, of 6 elemental metals and nearly all from one laboratory, by 39% on average (12 too low), where our limit for passing is 50%, and gave about half of the one magnet's. It differed from 12 less certain values by a factor of 1.5 on average. An earlier study of this model missed a stricter limit on more films. Lines are unchecked. No compound has a firm check. The indices count a conventional cell whose a, b and c are 2.68, 8.70 and 4.67 Å."], "members": [{"member": "(001), with the current along [100]", "r²SCAN": 10.2, "PBEsol": 10.6, "RPBE": 11.6, "r²SCAN with spin–orbit coupling": 12.1}, {"member": "(001), with the current at right angles to [100]", "r²SCAN": 27.6, "PBEsol": 28.8, "RPBE": 31.6, "r²SCAN with spin–orbit coupling": 33.9}, {"member": "(100), with the current along [001]", "r²SCAN": 21.8, "PBEsol": 21.9, "RPBE": 24.2, "r²SCAN with spin–orbit coupling": 28.2}, {"member": "(100), with the current at right angles to [001]", "r²SCAN": 28.2, "PBEsol": 29.5, "RPBE": 32.2, "r²SCAN with spin–orbit coupling": 34.8}, {"member": "(010), with the current along [100]", "r²SCAN": 10.3, "PBEsol": 10.7, "RPBE": 11.7, "r²SCAN with spin–orbit coupling": 12.0}, {"member": "(010), with the current at right angles to [100]", "r²SCAN": 20.2, "PBEsol": 20.1, "RPBE": 22.6, "r²SCAN with spin–orbit coupling": 25.7}, {"member": "(110), with the current along [001]", "r²SCAN": 21.8, "PBEsol": 21.8, "RPBE": 24.2, "r²SCAN with spin–orbit coupling": 28.1}, {"member": "(110), with the current at right angles to [001]", "r²SCAN": 27.4, "PBEsol": 28.5, "RPBE": 31.1, "r²SCAN with spin–orbit coupling": 33.7}, {"member": "(101), with the current along [11-1]", "r²SCAN": 25.8, "PBEsol": 26.7, "RPBE": 29.3, "r²SCAN with spin–orbit coupling": 31.9}, {"member": "(101), with the current at right angles to [11-1]", "r²SCAN": 22.0, "PBEsol": 22.4, "RPBE": 24.7, "r²SCAN with spin–orbit coupling": 27.4}, {"member": "(011), with the current along [100]", "r²SCAN": 10.3, "PBEsol": 10.7, "RPBE": 11.6, "r²SCAN with spin–orbit coupling": 12.1}, {"member": "(011), with the current at right angles to [100]", "r²SCAN": 27.0, "PBEsol": 28.1, "RPBE": 30.6, "r²SCAN with spin–orbit coupling": 33.5}, {"member": "(111), with the current along [10-1]", "r²SCAN": 19.6, "PBEsol": 19.7, "RPBE": 21.8, "r²SCAN with spin–orbit coupling": 24.6}, {"member": "(111), with the current at right angles to [10-1]", "r²SCAN": 27.7, "PBEsol": 28.8, "RPBE": 31.5, "r²SCAN with spin–orbit coupling": 34.1}], "agreement": {"margin": 0.2, "all methods": {"on_each_member's_sign": {"agree": 14, "disagree": 0}, "on_each_pair's_order": {"agree": 82, "disagree": 2, "too_close_to_tell": 7}}, "PBEsol against r²SCAN": {"on_each_member's_sign": {"agree": 14, "disagree": 0}, "on_each_pair's_order": {"agree": 83, "disagree": 0, "too_close_to_tell": 8}, "mean_difference": 0.6, "mean_absolute_difference_as_percent_of_the_mean_size": 2.9, "mean_absolute_difference_in_changes_between_members_as_percent_of_their_mean_size": 7.7}, "RPBE against r²SCAN": {"on_each_member's_sign": {"agree": 14, "disagree": 0}, "on_each_pair's_order": {"agree": 83, "disagree": 0, "too_close_to_tell": 8}, "mean_difference": 2.77, "mean_absolute_difference_as_percent_of_the_mean_size": 12.9, "mean_absolute_difference_in_changes_between_members_as_percent_of_their_mean_size": 15.5}, "r²SCAN with spin–orbit coupling against r²SCAN": {"on_each_member's_sign": {"agree": 14, "disagree": 0}, "on_each_pair's_order": {"agree": 82, "disagree": 0, "too_close_to_tell": 9}, "mean_difference": 5.16, "mean_absolute_difference_as_percent_of_the_mean_size": 24.1, "mean_absolute_difference_in_changes_between_members_as_percent_of_their_mean_size": 25.3}}}]}